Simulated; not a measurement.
{"material": "amorphous Ge₄₃Si₂₀Se₃₇", "family": "selector and phase-change alloys", "design": {"base": "Ge", "second": "Si", "second_percent": 20, "third": "Se", "third_percent": 37, "fourth": null, "fourth_percent": 0}, "nominal_atomic_percent": {"Ge": 43.0, "Se": 37.0, "Si": 20.0}, "method": "One cell of this glass, which learned potentials quenched from the melt and DFT then relaxed. One cell's values scatter about the glass's. The melts were cooled under a load, which was chosen to bring six trial glasses near their measured densities. So fast a quench leaves more disorder than a real glass has, and the composition may really crystallise or unmix. VASP then calculated the cells in r²SCAN+rVV10 at one k-point, without spin. A cell counts as relaxed if no force is over 0.15 eV/Å. A learned potential proposes how the ions follow a strain or a field, and directions in which it slides are pinned. That can leave one cell's modulus a fifth too high. The moduli are Voigt's averages, an upper bound. Neighbours are counted within 0.4 Å of the sum of their covalent radii but not across four-membered rings, and their means are over the atoms. The mean bond length averages each kind of bond's median. The formation energy is from the elements' crystals and molecules, whose runs had their own cutoff and k-meshes, with no correction. The electrons' responses are plain r²SCAN's. The spectrum is of independent electrons on a finer mesh, with the empty bands raised by HSE06's shift. Tauc's line is fitted where α is 100,000 to 400,000 per cm. The index is at 1550 nm, from that spectrum alone. The index leaves out the defects' absorption, below the Tauc gap or under 0.25 eV in r²SCAN. A nearly gapless cell's index can be a fifth from the others'.", "check_against_measurements": {"summary": "Against measurements on chalcogenide films and glasses, this method's mean error, and its root-mean-square error in a change, were: density 3% low and 4% (32 cases, and 1 with no value); Young's modulus 14% low and 20% (32 cases); index 7% high and 11% (18 cases); dielectric constant κ 4% high and 24% (8 cases, and 2 with no value); Tauc gap 22% low and 29% (27 cases). Over amorphous materials of all sorts, they were 1% high and 2% for 50 bond lengths, and 1% high and 13% for 53 coordination numbers. Between like materials the Tauc gap did no better than predicting no change. There were too few cases to judge dielectric constant κ. No formation energy or thermal conductivity was compared.", "properties": {"density": {"bar": "met", "least_change_taken_as_resolved": "10%"}, "Young's modulus": {"bar": "missed, with an error in a change of 20%, against a bar of 13% and 44% for predicting no change", "least_change_taken_as_resolved": "22%"}, "refractive index": {"bar": "missed, with an error in a change of 11%, against a bar of 3.5% and 22% for predicting no change", "least_change_taken_as_resolved": "13%"}, "mean bond length": {"bar": "missed, with an error in a change of 2.7% among films, against a bar of 2% and 22% for predicting no change", "least_change_taken_as_resolved": "4%"}, "mean coordination number": {"bar": "missed, with an error in a change of 13% (15% among films), against a bar of 10% and 69% for predicting no change", "least_change_taken_as_resolved": "17%"}}, "failed": {"Tauc gap, between like materials": "an error in a change of 29%, against a bar of 9% and 24% for predicting no change"}}, "atoms_in_the_cell": {"Ge": 43, "Se": 37, "Si": 20}, "density_g_per_cm3": 4.3, "youngs_modulus_gpa": 47.678, "mean_coordination": 3.26, "mean_bond_length_angstrom": 2.415, "formation_energy_ev_per_atom": -0.076, "static_dielectric_constant": 14.002, "refractive_index": 3.482, "tauc_gap_ev": 0.814, "bulk_modulus_gpa": 31.061, "shear_modulus_gpa": 19.16, "electronic_dielectric_constant": 10.556, "hse06_gap_between_levels_at_gamma_ev": 0.999, "failures": [], "structure_from_the_learned_potential": {"cubic_cell_side_angstrom": 13.69, "positions_angstrom": {"Ge": [[10.059, 5.36, 3.58], [1.586, 9.177, 1.748], [3.997, 4.451, 3.449], [7.053, 0.074, 3.877], [12.294, 4.297, 3.35], [10.922, 0.826, 3.623], [5.805, 11.465, 10.418], [10.635, 9.252, 3.657], [13.11, 7.682, 1.922], [5.314, 1.049, 11.814], [7.015, 9.638, 9.32], [7.077, 5.874, 8.906], [6.259, 9.159, 0.004], [4.941, 5.059, 7.742], [13.308, 12.575, 13.024], [9.648, 4.791, 6.034], [11.594, 10.895, 2.03], [6.456, 12.775, 0.522], [4.641, 0.849, 3.615], [3.021, 9.536, 11.864], [1.323, 0.812, 12.863], [12.382, 2.206, 2.209], [10.752, 7.459, 0.43], [3.826, 9.678, 0.487], [1.13, 2.148, 1.372], [3.324, 7.455, 4.889], [8.737, 1.931, 4.103], [9.232, 11.174, 11.956], [0.331, 11.335, 1.409], [5.628, 0.636, 7.686], [10.289, 12.912, 1.928], [5.87, 9.414, 7.184], [4.285, 7.461, 7.178], [3.378, 13.287, 12.352], [7.999, 12.156, 2.241], [5.419, 3.93, 5.495], [1.062, 2.088, 8.728], [4.087, 12.16, 0.75], [6.887, 11.158, 12.529], [4.631, 11.516, 6.616], [3.354, 11.561, 10.576], [2.381, 12.06, 8.282], [7.772, 3.214, 5.98]], "Se": [[2.532, 4.25, 8.669], [12.492, 9.113, 7.956], [12.764, 11.938, 5.815], [7.051, 7.223, 12.538], [6.765, 1.352, 13.676], [7.018, 6.683, 4.943], [0.951, 5.231, 6.12], [9.466, 6.726, 7.577], [1.21, 4.462, 0.57], [12.436, 7.897, 4.288], [4.105, 1.867, 5.713], [1.082, 13.009, 3.005], [10.897, 9.943, 13.519], [5.135, 3.384, 11.38], [2.545, 8.061, 8.694], [12.122, 4.445, 9.036], [9.331, 9.925, 5.528], [11.0, 1.282, 7.401], [7.434, 2.307, 8.081], [0.66, 9.02, 11.887], [1.082, 2.763, 11.322], [2.979, 6.027, 11.963], [2.181, 9.527, 4.272], [8.45, 3.732, 2.59], [0.524, 1.582, 5.455], [6.736, 13.667, 10.125], [11.551, 2.29, 13.65], [11.349, 7.179, 10.993], [9.95, 11.966, 8.349], [13.521, 12.303, 9.494], [8.563, 4.658, 10.452], [4.949, 5.941, 1.821], [6.863, 12.649, 6.015], [2.99, 0.661, 8.955], [9.042, 7.934, 2.364], [9.972, 13.435, 11.7], [3.765, 2.469, 2.022]], "Si": [[0.377, 5.54, 2.392], [7.574, 9.793, 1.927], [7.236, 8.981, 5.32], [11.232, 0.029, 13.562], [12.119, 11.35, 7.91], [11.491, 9.244, 10.016], [3.021, 4.01, 10.871], [12.195, 0.479, 5.625], [4.102, 10.9, 4.306], [5.915, 9.587, 3.501], [6.222, 7.649, 10.42], [5.285, 7.369, 3.546], [11.451, 3.527, 7.043], [3.805, 7.678, 10.564], [3.345, 12.647, 2.945], [9.384, 10.21, 9.732], [1.975, 5.645, 4.124], [13.025, 10.801, 11.254], [10.302, 5.732, 9.494], [13.162, 3.64, 5.463]]}}, "structure_relaxed_by_dft": {"cubic_cell_side_angstrom": 13.664, "positions_angstrom": {"Ge": [[10.144, 5.075, 3.619], [1.653, 9.257, 1.8], [4.16, 4.516, 3.416], [6.926, 0.071, 3.924], [12.371, 4.197, 3.215], [10.891, 0.871, 3.523], [5.778, 11.447, 10.419], [10.577, 8.991, 3.573], [13.354, 7.671, 2.035], [5.235, 1.072, 11.732], [6.916, 9.534, 9.352], [7.027, 6.022, 8.845], [6.272, 9.163, 0.211], [4.943, 5.096, 7.818], [13.227, 12.616, 13.045], [9.63, 4.836, 6.076], [11.43, 10.746, 2.008], [6.383, 12.797, 0.531], [4.617, 0.99, 3.577], [2.956, 9.547, 11.857], [1.282, 0.89, 13.023], [12.418, 2.11, 1.996], [11.295, 7.208, 0.445], [3.805, 9.734, 0.488], [1.326, 1.999, 1.722], [3.313, 7.469, 4.888], [8.648, 1.906, 4.103], [9.141, 10.976, 12.007], [0.204, 11.265, 1.42], [5.62, 0.729, 7.631], [10.145, 12.825, 1.954], [5.838, 9.371, 7.167], [4.243, 7.448, 7.168], [3.257, 13.316, 12.262], [7.837, 12.133, 2.293], [5.429, 4.107, 5.53], [0.947, 2.064, 8.696], [3.98, 12.232, 0.706], [6.78, 11.127, 12.556], [4.635, 11.522, 6.615], [3.328, 11.553, 10.517], [2.433, 12.009, 8.162], [7.725, 3.295, 5.94]], "Se": [[2.493, 4.209, 8.651], [12.498, 9.183, 7.982], [12.604, 11.893, 5.795], [6.872, 7.196, 12.609], [6.883, 1.304, 13.436], [7.098, 6.762, 4.781], [0.928, 5.202, 6.087], [9.754, 6.853, 7.41], [1.253, 4.288, 0.608], [12.611, 7.962, 4.344], [4.035, 2.067, 5.63], [0.934, 12.833, 3.13], [10.872, 9.722, 13.498], [4.976, 3.422, 11.505], [2.5, 8.113, 8.677], [12.108, 4.356, 8.998], [9.388, 9.808, 5.483], [10.854, 1.274, 7.305], [7.449, 2.389, 8.067], [0.598, 9.062, 11.881], [0.937, 2.715, 11.33], [2.733, 6.033, 11.929], [2.183, 9.612, 4.296], [8.436, 3.751, 2.531], [0.488, 1.52, 5.443], [6.644, 13.658, 10.003], [11.184, 2.268, 13.579], [11.464, 7.141, 10.888], [9.8, 11.873, 8.366], [13.419, 12.375, 9.505], [8.561, 4.827, 10.358], [4.823, 6.192, 1.779], [6.929, 12.595, 6.074], [2.931, 0.701, 8.774], [9.551, 7.13, 2.345], [10.028, 13.15, 11.603], [4.776, 2.725, 1.961]], "Si": [[0.519, 5.467, 2.368], [7.744, 9.715, 2.08], [7.235, 9.022, 5.287], [11.08, 0.001, 13.556], [12.025, 11.395, 7.932], [11.443, 9.237, 10.009], [2.868, 3.983, 10.871], [12.097, 0.458, 5.559], [4.102, 11.022, 4.253], [5.933, 9.717, 3.494], [6.06, 7.569, 10.5], [5.274, 7.513, 3.557], [11.423, 3.496, 7.003], [3.681, 7.654, 10.59], [3.238, 12.773, 2.908], [9.285, 10.096, 9.741], [2.05, 5.574, 4.129], [12.92, 10.861, 11.269], [10.343, 5.778, 9.355], [13.133, 3.59, 5.404]]}}, "run_times": ["melt and quench on a learned NEP in LAMMPS, and an anneal on PET-MAD-S 1.6, 6 runs (100 atoms): 1,031 to 1,481 s each on 4 vCPUs (AMD EPYC, Intel Xeon).", "r²SCAN+rVV10 relaxation in VASP, 6 runs (100 atoms): 332 to 3,028 s each on 16 vCPUs (AMD EPYC, Intel Xeon).", "r²SCAN response to a field in VASP, 3 runs (100 atoms): 2,165 to 2,889 s each on 16 vCPUs (AMD EPYC).", "r²SCAN+rVV10 force constants in VASP, 3 runs (100 atoms): 484 to 1,434 s each on 16 vCPUs (AMD EPYC).", "r²SCAN+rVV10 elastic constants in VASP, 6 runs (100 atoms): 586 to 1,346 s each on 16 vCPUs (AMD EPYC, Intel Xeon).", "HSE06 levels in VASP, 4 runs (100 atoms): 99 to 224 s each on 16 vCPUs (AMD EPYC, Intel Xeon).", "r²SCAN optical spectrum in VASP, 4 runs (100 atoms): 426 to 622 s each on 16 vCPUs (AMD EPYC, Intel Xeon).", "r²SCAN response to a field in VASP, with no result: 55 s on 16 vCPUs (Intel Xeon)."]}